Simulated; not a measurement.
{"formula": "Zr5Pd9P7", "space_group": "Amm2", "property": "surface energy and work function", "of": {"face": "(1 0 2)", "terminations": ["PdP, with 2 P at 0.14 Å beneath it as cut", "Pd2P4, with 2 Zr at 0.22 Å beneath it as cut"]}, "method": {"name": "r²SCAN on a slab", "program": "dft", "known_error": "In our r²SCAN tests, work functions were 0.2 eV too low on average and up to 0.7 (37 faces of 16 crystals), and five elements' mean surface energies within 21% of measurement; compounds' are untested."}, "notes": ["The surface stress is rough: in our test on one face of a metal, it went from 0.8 to 1.9 N/m with the mesh and the thickness.", "The slab's two sides differ, so its energy and stress are their means, and any pair of numbers is in the order of the terminations.", "The slab is bare and stoichiometric. A learned potential (PET-OMat) chose its cut and starting positions, from which r²SCAN relaxed it, with its middle held. A reconstruction may have been missed, and no other thickness was tried."], "values": {"mean_surface_energy_J_per_m2": 1.28, "work_function_eV": [4.21, 4.44], "mean_tensile_surface_stress_averaged_over_directions_N_per_m": 2.4, "outer_atoms_move_out_from_slab_middle_A": [{"Pd": -0.18, "P": -0.11}, {"P": -0.04, "Pd": -0.57}]}, "structure": {"cell": {"a": 3.829, "b": 26.478, "c": 6.519}, "sites": [["Zr", "2a", 0, 0, 0], ["Zr", "4d", 0, 0.0888, 0.384], ["Zr", "4e", 0.5, 0.2287, 0.7895], ["Pd", "2b", 0.5, 0, 0.3557], ["Pd", "4d", 0, 0.1393, 0.8316], ["Pd", "4d", 0, 0.1968, 0.459], ["Pd", "4e", 0.5, 0.0586, 0.7331], ["Pd", "4e", 0.5, 0.1581, 0.1754], ["P", "2a", 0, 0, 0.6012], ["P", "4d", 0, 0.214, 0.0758], ["P", "4e", 0.5, 0.0682, 0.0986], ["P", "4e", 0.5, 0.144, 0.5872]], "relaxed_in": "r²SCAN", "starting_structure": "a measured one from the Crystallography Open Database", "slab": {"atoms": 105, "thickness_A": 12.4, "surface_cell": {"a": 10.06, "b": 14.16, "gamma": 69.2}}}, "ground_state": {"method": "r²SCAN", "program": "dft", "energy_above_hull_meV_per_atom": 0, "magnetic_order": "none"}, "notes_on_the_results": {"notes": ["The cut breaks 14.3 Zr–Pd (2.96 to 3.21 Å), 11.3 Pd–P (2.40 to 2.71 Å), 8.3 Zr–P (2.60 to 2.81 Å), 7.5 Pd–Pd (2.85 to 2.99 Å) and 3.0 Zr–Zr (3.43 to 3.45 Å) bonds per nm², besides 1.5 Pd–P (3.20 Å) contacts, for the two new faces together."]}, "run_times": {"this_property": ["The learned potential PET-OMat, first guess at the structure, which DFT may not use (21 atoms): 9 s on 4 vCPUs (AMD EPYC).", "The learned potential PET-OMat, screening and relaxations of candidate slabs, 3 runs (at most 112 atoms): from 1.7 min (1 face) to 6.7 min (14 faces) on 16 vCPUs (AMD EPYC), summing to 12 min.", "r²SCAN relaxation in a fixed cell, 6 runs (cell with vacuum): from 37 s (21 atoms, 60 k-points, 6 steps) to 4.3 min (105 atoms, 16 k-points, 6 steps) on 16 vCPUs (AMD EPYC), summing to 13 min.", "r²SCAN single point, 11 runs: from 36 s (21 atoms, 135 k-points, cell with vacuum) to 4.8 min (105 atoms, 36 k-points, cell with vacuum) on 16 vCPUs (AMD EPYC), summing to 20 min.", "Together these used 12 vCPU-hours.", "These runs were for 6 cuts of its faces together."]}}